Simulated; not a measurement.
{"formula": "Mo3S4", "space_group": "P-1", "property": "magnetic moments under pressure", "method": {"name": "r²SCAN, from cells of slightly less and more volume with the shape and atoms relaxed, at 0 K", "program": "dft", "known_error": "In our tests of r²SCAN on three strongly magnetic metals, the net moment's fall with pressure was within 12% of the measured one in two of them, but three times too small in YFe₂, and in 29 crystals whose d ln m/d ln V was 1 or more, another meta-GGA found no magnetic order in half, and typically differed by a factor of two in the rest."}, "notes": ["The remaining notes are on the crystal's structure and ground state.", "The measured crystal that matches it was made under high pressure, and may be only metastable at normal pressure.", "A real form can lie above another if it is made at high pressure or temperature. DFT can also misrank two forms, as r²SCAN puts rutile above anatase, and hcp Co above bcc."], "caution": "The crystal's structure or ground state is in some doubt; see the notes after the results.", "structure": {"cell": {"a": 6.394, "b": 6.652, "c": 6.832, "alpha": 104.17, "beta": 117.54, "gamma": 103.95}, "sites": [["Mo", "2i", 0.0156, 0.0137, 0.3075], ["Mo", "2i", 0.2875, 0.5017, 0.0057], ["Mo", "2i", 0.4429, 0.9815, 0.6766], ["S", "2i", 0.0115, 0.7051, 0.4301], ["S", "2i", 0.0579, 0.7689, 0.9769], ["S", "2i", 0.4475, 0.2143, 0.0324], ["S", "2i", 0.4623, 0.2789, 0.5465]], "relaxed_in": "r²SCAN", "starting_structure": "a measured one from the Crystallography Open Database"}, "values": {"log_moment_slope_with_log_volume": 4.48, "hydrostatic_bulk_modulus_GPa": 125}, "ground_state": {"method": "r²SCAN", "program": "dft", "energy_above_hull_meV_per_atom": 74, "magnetic_order": "antiferromagnetic"}, "notes_on_the_results": {"notes": ["With 2% less and more volume (steps of 0.02 in ln V), and the shape and atoms relaxed, in the same magnetic order, the pressure changes by +2.65 and −2.36 GPa, which is a bulk modulus of 125 GPa. Each 1% of volume changes a by 0.32%, b by 0.41% and c by 0.32%, and the angles too.", "The integral of the spin density's size, which is 0.08 μB per atom, changes by −8.66% when squeezed and by +9.25% when stretched, so d ln m/d ln V is 4.48.", "The remaining notes are on the crystal's structure and ground state.", "Another structure of this formula, a measured one (COD 1539033) in space group R-3, lies 23 meV per atom below the crystal.", "DFT often gives a metal weak moments that the real one lacks, so this one's may not be real."]}, "run_times": {"this_property": ["r²SCAN relaxation in a fixed cell, 9 runs (28 atoms, 210 k-points, spin-polarised): from 3.0 min (3 steps) to 8.3 min (6 steps) on 16 vCPUs (AMD EPYC), summing to 45 min."]}}